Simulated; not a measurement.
{"formula": "HfZr2Pd4Sb4", "space_group": "I-42m", "property": "Bader charges", "method": {"name": "r²SCAN, with Bader's analysis of the density", "program": "our DFT code", "known_error": "In our tests on over 100 crystals, our DFT code's and VASP's mean charges of an element differed by 0.01 e in the median, and by about 0.3 e at most, in perchlorates, where our DFT code's match a calculation with all the electrons."}, "notes": ["Sites are numbered by element in the order of the structure's list, and are given only where an element's atoms differ by 0.05 e or more.", "A Bader charge is not an oxidation state: in a salt it's usually smaller, and in an alloy it also counts how the atoms share the space.", "Our own script averages the atoms' charges, and gives any maximum of the density on a bond between two like atoms of a non-metal or metalloid to those atoms.", "The values leave out spin–orbit coupling."], "caution": "The crystal's structure or ground state is in some doubt; see the notes after the results.", "structure": {"cell": {"a": 6.337, "c": 12.507}, "sites": [["Hf", "2a", 0, 0, 0], ["Zr", "4d", 0, 0.5, 0.25], ["Pd", "8i", 0.2389, 0.2389, 0.128], ["Sb", "4c", 0, 0.5, 0], ["Sb", "4e", 0, 0, 0.2605]], "relaxed_in": "r²SCAN", "starting_structure": "a calculated one from the Open Quantum Materials Database"}, "values": {"mean_charges_e": {"Hf": 1.77, "Zr": 1.69, "Pd": -1.01, "Sb": -0.28}, "charges_of_unlike_sites_e": {"Sb1": -0.32, "Sb2": -0.24}, "mean_basin_volumes_Å3": {"Hf": 15.0, "Zr": 15.0, "Pd": 22.6, "Sb": 28.9}}, "ground_state": {"method": "r²SCAN", "program": "our DFT code", "energy_above_hull_meV_per_atom": 0, "magnetic_order": "none"}, "notes_on_the_results": {"notes": ["The remaining notes are on the crystal's structure and ground state.", "Without spin–orbit coupling, a narrow gap in r²SCAN of a compound of Sb, Te, Hg or Tl can be too wide as well as too narrow."]}, "run_times": {"this_property": ["Our DFT code, r²SCAN single point with Bader charges (11 atoms, 147 k-points): 24 s on 4 vCPUs (AMD EPYC)."]}}